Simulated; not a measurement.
{"formula": "CsHgN", "space_group": "C2/m", "property": "band gap", "method": {"name": "HSE06, without phonons or spin–orbit coupling", "program": "dft", "known_error": "In our tests HSE06 left no gap in two magnets that are measured to have one of about 1 eV or more."}, "notes": ["The calculation keeps the crystal's symmetry, so it could miss a gap that needs orbitals or charges to order, or atoms to pair."], "caution": "The crystal's structure or ground state is in some doubt; see the notes after the results.", "values": {"band_gap_eV": 0.0, "sizes_of_the_largest_moments_within_atomic_spheres_μB": {"N": 0.12}}, "structure": {"cell": {"a": 8.682, "b": 5.137, "c": 9.138, "beta": 103.75}, "sites": [["Cs", "4i", 0.0739, 0, 0.2893], ["Hg", "4i", 0.331, 0, 1.0001], ["N", "4i", 0.4336, 0, 0.4703]], "relaxed_in": "r²SCAN+rVV10", "starting_structure": "a calculated one from the Alexandria database"}, "ground_state": {"method": "r²SCAN+rVV10", "program": "dft", "energy_above_hull_meV_per_atom": 55, "band_gap_eV": 0.0, "band_gap_with_spin_orbit_eV": 0.0, "magnetic_order": "ferromagnetic", "kind_of_order_is_decided_in_this_method": false}, "notes_on_the_results": {"notes": ["Neither spin has a gap at the Fermi level in HSE06.", "The remaining notes are on the crystal's structure and ground state.", "The magnetic order is undecided, since a rougher run with opposed spins, which are slight within the atomic spheres, ended near or below parallel spins and wasn't followed up. DFT often gives a metal weak moments that the real one lacks, so this one's may not be real."]}, "run_times": {"this_property": ["HSE06 single point with band energies (6 atoms, 81 k-points, bands at 11 k-points, spin-polarised): 2.0 min on 16 vCPUs (Intel Xeon)."]}}